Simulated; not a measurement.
{"formula": "YPd4In2Al", "space_group": "R-3m", "property": "optical response and colour of a metal", "method": {"name": "r²SCAN", "program": "dft", "known_error": "In our tests on 21 metals, its reflectance near 633 nm missed the measured one by 4 percentage points in the median, but by 19 to 28 in copper, TiN and AuAl₂, and in an earlier test by 38 in VN."}, "notes": ["The spectrum is that of independent particles, without local fields or spin–orbit coupling. The free electrons' damping isn't calculated, but taken as 0.1 eV. The transitions between bands are smeared by 0.1 eV, and their lifetimes, which would smooth peaks and dips, are left out.", "A reflectance is a flat surface's at normal incidence, and the colour is that of its mirror reflection in daylight. They and ε are means over polarisations. The film is free-standing and has that mean ε, and the sunlight is AM1.5G. The sphere is far smaller than the wavelength, and a value for a range is a mean over photon energy.", "The lowest plasmon is taken as the first energy at which ε₁ rises through zero with an ε₂ under 2, or under 5 if that zero is sharp. The strongest peak of energy loss can lie far higher."], "values": {"unscreened_plasma_energy_of_free_electrons_eV": 5.92, "least_unscreened_plasma_energy_over_polarisations_eV": 5.4, "polarisation_of_plasmon_and_onset": "across c", "lowest_plasmon_eV": 2.25, "interband_onset_eV": null, "width_of_clear_window_above_plasmon_eV": 0.0, "reflectance_percent": {"450 nm": 40, "550 nm": 41, "633 nm": 67, "650 nm": 69}, "permittivity_at_633_nm": {"ε1": -8.1, "ε2": 8.3}, "interband_ε2": {"0.5 eV": 66, "0.75 eV": 32, "1 eV": 23, "1.25 eV": 20, "1.5 eV": 14, "2 eV": 7.5, "3 eV": 8.5, "5 eV": 5.6}, "plasmonic_quality_−ε1/ε2_at_633_nm": 0.99, "colour_CIELAB": {"L*": 75, "a*": 15, "b*": 8, "C*": 17}, "sunlight_absorbed_by_an_opaque_piece_percent": 34, "daylight_through_a_10_nm_film_percent": 49, "width_of_hyperbolic_range_eV": 0.0, "absorption_of_a_small_sphere_in_water_um2_per_um3": {"400 to 700 nm": 27, "700 to 1350 nm": 4.6}, "mean_interband_ε2_from_800_to_2500_nm": 27}, "structure": {"cell": {"a": 4.61, "c": 23.145}, "sites": [["Y", "3a", 0, 0, 0], ["Pd", "6c", 0, 0, 0.1308], ["Pd", "6c", 0, 0, 0.392], ["In", "6c", 0, 0, 0.25], ["Al", "3b", 0, 0, 0.5]], "relaxed_in": "r²SCAN", "starting_structure": "a calculated one from the Alexandria database"}, "ground_state": {"method": "r²SCAN", "program": "dft", "energy_above_hull_meV_per_atom": 62, "magnetic_order": "none"}, "notes_on_the_results": {"notes": ["The free electrons' plasma energy is 5.92 eV (6.2 across c and 5.4 along c). The plasmon is given for light polarised across c, where the crystal conducts best. With the transitions between bands, the lowest plasmon lies at 2.25 eV, where that polarisation's ε₁ rises through zero and ε₂, with the free electrons' part, is 4.6. With such a loss a zero counts only if its width is under a fifth of its energy, and this one's width is 0.39 eV. By axis, the lowest plasmons are: 2.25 eV across c and none under 8 eV (a zero at 3.24 eV is too damped) along c.", "Up to 8 eV, the mean ε₂ of the transitions between bands has local peaks of 12 at 3.7 eV and 6.2 at 6.4 eV. For light polarised across c, the ε₂ of the transitions between bands is already over 1 at 0.3 eV, the lowest energy that is looked at, so no onset is given. It is over 1 at the plasmon, so no clear window, in which it would stay under 1, opens there.", "Between 0.5 and 5 eV, a small sphere of it in water absorbs with its most prominent peak at 2.12 eV, where its cross-section for each volume is 39 μm² per μm³ and ε is −3.0 + 4.4i for the polarisation that absorbs most. By 5 eV that cross-section has risen further, to 77. The sphere's plasmon needs ε₁ near −3.5 and a small ε₂.", "From 2.25 eV to 3.24 eV, ε₁ is negative for one polarisation and positive for another, and that is the widest of several such stretches. But to count as hyperbolic it has to be larger in size than ε₂ in both, and no such range is 0.05 eV wide. Within that stretch it comes nearest at 2.40 eV, where ε is 2.6 + 6.8i across c and −6.9 + 8.7i along c."]}, "run_times": {"this_property": ["r²SCAN single point with independent-particle optics (8 atoms, 500 k-points, 126 bands, k·p interpolation between the k-points): 1.8 min on 4 vCPUs (AMD EPYC)."]}}